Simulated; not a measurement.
{"material": "amorphous SiO₂/largely crystalline HfO₂ with an oxide layer of 50% Pr and 50% W", "family": "dipole layers between amorphous silica and largely crystalline hafnia", "design": {"dopant": "Pr", "codopant": "W", "share": 50}, "added_cations_1e14_per_cm2": {"Pr": 3.63, "W": 3.63}, "method": "Learned potentials made this structure. NEP89 quenched the two films, and PET-MAD relaxed them, and then, with every mass set to 25 u, melted the middle of the stack at 5000 K, held it at 3200 K for 4.5 ps, cooled it to 1400 K in 9 ps and then to 100 K, and relaxed it. r²SCAN in our DFT code at 500 eV (PAW, Γ point, dipole correction) then relaxed it for up to 12 steps, towards 0.12 eV/Å. Atoms tagged 0 stayed where the potentials put them, and those tagged 2 moved as one body. The undoped stacks' and crystalline oxides' values were calculated beforehand in our DFT code, with the same PAW files. A threshold shift is the vacuum step of a blank, which is the same stack with a layer of HfO₂, less this stack's. The learned potential is poor for open 4f shells, so it melted La in place of Pr, and only the DFT relaxation tells the two apart. There Pr is trivalent, with its 4f electrons held in the core, so their levels are left out of the gap.", "check_against_measurements": "This method missed its check: for six elements, differences between mean shifts were 0.32 V off, where 0.25 was allowed and predicting no change gives 0.44. That supports a large change's direction, and not its size. The other quantities are unchecked. No measured shift was compared for Pr. No measured shift was compared for W.", "limits": "There is no silicon channel, gate metal or fixed charge, and the layer was put at the interface by hand. The potentials have no explicit long-range electrostatics. PET-MAD's energies favour large dipoles more than r²SCAN's do, so it probably exaggerates differences between layers. The slab's free faces can set its gap. The melt's height is fixed by an assumed volume for each oxide, which the added thickness mostly repeats.", "note": "This is one small glass. Its step scatters from glass to glass by 0.6 to 1.2 V, depending on the layer, so only the mean of many is a prediction. A state's shares are as our DFT code divides it among the atoms, and another division would give other shares.", "caution": "Some of these results are doubtful; see the notes after them.", "zero_of_the_shifts": "The blank only adds HfO₂ to HfO₂, which should shift nothing, yet its vacuum step lies 0.26 ± 0.05 V from that of the stack with no layer, for an unknown cause. So the zero of these shifts is unsure by about that much, and those from the blank were mostly more negative than the measured ones.", "threshold_shift_of_all_cells_V": {"mean": -0.408, "standard_error": 0.081, "cells": 127, "mean_from_the_stack_with_no_layer": -0.145}, "r2SCAN": {"vacuum_step_hafnia_less_silica_eV": 0.015, "slab_gap_eV": 3.236, "highest_filled_state_shares": {"O": 0.95, "Si": 0.0, "Hf": 0.04, "W": 0.0, "Pr": 0.0}, "lowest_empty_state_shares": {"O": 0.39, "Si": 0.0, "Hf": 0.05, "W": 0.53, "Pr": 0.04}, "threshold_shift_V": -1.869, "largest_force_left_eV_per_angstrom": 0.099, "dopants": {"Pr": {"effective_coordination_number": 5.26, "oxygen_bond_angstrom": 2.393, "share_of_its_oxygens_on_Si": 0.42, "share_of_its_oxygens_on_Hf": 0.21}, "W": {"effective_coordination_number": 4.26, "oxygen_bond_angstrom": 1.82, "share_of_its_oxygens_on_Si": 0.06, "share_of_its_oxygens_on_Hf": 0.44}}, "Si_O_Si_bridges": 44, "oxygens_on_one_Si": 8, "O_O_bonds": 0}, "structure_from_the_learned_potentials": {"cell_angstrom": [10.5, 10.5, 30.0], "elements": "O O O O O O O O O O Si O O Si O Si O Si Si Si O O Si O Si Si O O O O O O O O O Si Si Si Si O O O O Si Si Si Si O O O O O O Si O Si Si Si O Si Si O O O Si O O O O O O O Hf O O Hf O O O Hf Hf O Hf O Hf Hf Hf Hf O Hf O O Hf O O O Hf Hf Hf O O O O O O O O O O O O Hf Hf O Hf Hf O O O Hf O O Hf O O O O O Hf O O O O O O Hf O O Hf O O O O Hf O W O O Pr O O O W O O W Pr Pr W O Pr O O O O O O O O O", "tags": "00000010100110011001011100111000000101111111001101010010101110101011111111121122221111221121212211222221111222121122121111112121212212212211222211111111111111111111111111", "positions_angstrom": [[5.554, 1.892, 6.189], [6.562, 4.452, 5.681], [10.26, 9.547, 7.627], [0.335, 1.472, 8.745], [4.855, 10.169, 7.554], [3.696, 0.195, 5.213], [1.56, 1.628, 14.722], [0.95, 10.071, 5.3], [10.106, 1.626, 19.144], [6.982, 8.707, 7.655], [5.445, 3.518, 6.483], [10.436, 6.457, 16.209], [6.878, 1.641, 10.703], [2.313, 3.588, 6.117], [0.058, 5.784, 7.892], [4.27, 6.388, 9.474], [0.908, 7.031, 9.871], [0.138, 5.9, 6.278], [1.889, 1.726, 8.349], [3.071, 7.195, 12.266], [4.656, 7.613, 8.459], [2.864, 5.647, 8.914], [0.569, 8.169, 10.936], [7.882, 3.544, 9.423], [2.177, 0.62, 5.673], [10.296, 10.442, 8.955], [5.695, 5.513, 9.76], [2.798, 1.636, 9.685], [10.191, 0.444, 13.204], [8.821, 9.131, 5.596], [3.919, 3.954, 6.025], [5.776, 3.847, 8.073], [0.394, 7.495, 5.928], [2.238, 0.575, 7.281], [6.264, 9.827, 5.413], [6.078, 0.184, 11.094], [7.304, 8.705, 6.041], [3.259, 1.654, 11.256], [1.198, 5.634, 9.138], [5.469, 7.498, 17.089], [8.774, 0.594, 9.367], [7.79, 5.776, 11.297], [9.634, 7.784, 11.609], [3.545, 4.352, 12.914], [7.601, 5.665, 6.123], [6.919, 4.729, 8.877], [8.311, 2.021, 10.018], [3.983, 7.985, 13.32], [7.612, 5.646, 7.746], [3.899, 7.062, 10.881], [9.173, 5.46, 5.677], [8.7, 6.687, 13.722], [2.057, 3.175, 7.664], [10.387, 9.056, 6.084], [0.42, 9.603, 10.177], [5.102, 0.3, 6.069], [0.036, 3.76, 11.45], [5.566, 8.991, 8.419], [3.543, 3.226, 11.681], [8.976, 6.376, 12.176], [0.972, 1.373, 13.209], [7.103, 7.134, 5.586], [9.356, 2.669, 11.09], [1.957, 2.213, 5.251], [2.239, 2.945, 15.404], [1.336, 4.87, 5.767], [5.881, 9.624, 9.872], [7.547, 3.144, 14.299], [0.796, 2.956, 12.622], [10.006, 5.057, 12.306], [4.628, 0.826, 11.435], [6.895, 10.072, 12.289], [4.474, 3.017, 18.364], [9.757, 9.155, 15.87], [7.266, 4.719, 18.67], [1.34, 7.197, 23.255], [3.698, 6.54, 15.485], [8.378, 6.92, 21.034], [8.34, 5.831, 24.73], [10.09, 4.532, 24.359], [4.842, 1.948, 23.258], [4.842, 5.828, 24.727], [10.146, 5.524, 20.605], [1.365, 4.374, 20.964], [1.292, 2.919, 19.533], [8.132, 8.296, 19.535], [6.588, 9.781, 24.357], [6.593, 4.535, 24.358], [6.46, 2.052, 19.142], [6.485, 0.541, 20.616], [6.589, 8.308, 22.965], [1.402, 6.918, 21.135], [1.339, 1.946, 23.259], [10.458, 6.76, 19.049], [1.339, 8.637, 24.78], [8.338, 0.579, 24.734], [4.805, 8.295, 19.524], [10.041, 0.294, 20.65], [10.088, 9.782, 24.358], [3.091, 3.058, 22.973], [10.09, 3.058, 22.971], [8.337, 8.638, 24.777], [4.844, 3.388, 24.784], [4.957, 4.91, 17.448], [9.95, 9.196, 18.912], [8.307, 7.498, 17.606], [8.479, 2.768, 16.997], [4.837, 0.579, 24.729], [10.09, 8.308, 22.968], [3.09, 8.309, 22.968], [1.065, 4.054, 15.698], [8.34, 7.196, 23.252], [3.163, 5.471, 20.63], [8.315, 1.727, 21.029], [4.839, 7.196, 23.253], [3.091, 4.532, 24.36], [1.27, 9.723, 20.839], [1.341, 5.827, 24.728], [4.855, 9.65, 20.994], [6.608, 5.413, 20.675], [8.35, 4.343, 20.87], [4.807, 1.624, 21.186], [1.456, 8.213, 19.523], [3.135, 6.882, 19.153], [8.341, 3.389, 24.784], [8.315, 9.755, 20.902], [10.087, 5.779, 22.772], [10.17, 4.116, 19.058], [8.34, 1.946, 23.259], [4.923, 4.367, 20.235], [1.339, 3.386, 24.787], [3.082, 0.53, 22.773], [4.805, 6.881, 21.13], [3.09, 5.781, 22.773], [10.086, 0.53, 22.774], [3.158, 0.364, 20.683], [4.84, 8.636, 24.781], [6.587, 0.53, 22.773], [8.41, 2.962, 19.302], [2.762, 4.274, 18.893], [1.337, 0.578, 24.732], [6.592, 5.78, 22.77], [6.593, 3.059, 22.97], [3.088, 9.784, 24.358], [1.738, 8.123, 12.041], [6.432, 5.953, 17.435], [5.669, 2.397, 16.605], [3.076, 1.748, 19.175], [2.304, 5.774, 17.004], [6.505, 9.484, 19.14], [6.427, 8.238, 14.682], [3.084, 2.843, 16.765], [10.068, 7.986, 17.116], [3.154, 9.422, 19.17], [7.332, 5.451, 16.01], [4.704, 8.047, 15.086], [9.462, 4.783, 14.997], [6.707, 3.938, 12.101], [7.246, 2.188, 15.84], [7.501, 0.507, 15.457], [8.426, 9.37, 13.801], [6.449, 6.906, 19.272], [1.397, 8.151, 17.428], [4.057, 9.492, 15.725], [0.776, 4.358, 10.112], [1.326, 1.693, 21.138], [2.587, 5.663, 12.648], [5.049, 4.909, 12.96], [3.223, 3.589, 14.274], [2.173, 0.911, 12.186]]}, "structure_after_r2SCAN": {"cell_angstrom": [10.5, 10.5, 30.0], "elements": "O O O O O O O O O O Si O O Si O Si O Si Si Si O O Si O Si Si O O O O O O O O O Si Si Si Si O O O O Si Si Si Si O O O O O O Si O Si Si Si O Si Si O O O Si O O O O O O O Hf O O Hf O O O Hf Hf O Hf O Hf Hf Hf Hf O Hf O O Hf O O O Hf Hf Hf O O O O O O O O O O O O Hf Hf O Hf Hf O O O Hf O O Hf O O O O O Hf O O O O O O Hf O O Hf O O O O Hf O W O O Pr O O O W O O W Pr Pr W O Pr O O O O O O O O O", "tags": "00000010100110011001011100111000000101111111001101010010101110101011111111121122221111221121212211222221111222121122121111112121212212212211222211111111111111111111111111", "positions_angstrom": [[5.554, 1.892, 6.189], [6.562, 4.452, 5.681], [10.26, 9.547, 7.627], [0.335, 1.472, 8.745], [4.855, 10.169, 7.554], [3.696, 0.195, 5.213], [1.524, 1.615, 14.691], [0.95, 10.071, 5.3], [10.098, 1.633, 19.02], [6.982, 8.707, 7.655], [5.445, 3.518, 6.483], [10.416, 6.462, 16.118], [6.864, 1.664, 10.664], [2.313, 3.588, 6.117], [0.058, 5.784, 7.892], [4.264, 6.383, 9.467], [0.965, 7.059, 9.82], [0.138, 5.9, 6.278], [1.889, 1.726, 8.349], [3.056, 7.207, 12.25], [4.656, 7.613, 8.459], [2.873, 5.627, 8.89], [0.567, 8.162, 10.903], [7.892, 3.527, 9.362], [2.177, 0.62, 5.673], [10.296, 10.442, 8.955], [5.688, 5.507, 9.75], [2.809, 1.642, 9.672], [10.183, 0.424, 13.131], [8.821, 9.131, 5.596], [3.919, 3.954, 6.025], [5.776, 3.847, 8.073], [0.394, 7.495, 5.928], [2.238, 0.575, 7.281], [6.264, 9.827, 5.413], [6.076, 0.203, 11.077], [7.304, 8.705, 6.041], [3.265, 1.677, 11.246], [1.21, 5.638, 9.13], [5.483, 7.53, 16.972], [8.773, 0.597, 9.354], [7.8, 5.705, 11.244], [9.609, 7.746, 11.498], [3.539, 4.376, 12.892], [7.601, 5.665, 6.123], [6.919, 4.729, 8.877], [8.309, 2.026, 9.998], [3.98, 8.02, 13.265], [7.612, 5.646, 7.746], [3.874, 7.061, 10.859], [9.173, 5.46, 5.677], [8.706, 6.742, 13.655], [2.057, 3.175, 7.664], [10.387, 9.056, 6.084], [0.429, 9.606, 10.164], [5.102, 0.3, 6.069], [0.018, 3.765, 11.443], [5.566, 8.991, 8.419], [3.564, 3.251, 11.645], [8.954, 6.364, 12.126], [0.955, 1.36, 13.176], [7.103, 7.134, 5.586], [9.334, 2.685, 11.075], [1.957, 2.213, 5.251], [2.205, 2.941, 15.352], [1.336, 4.87, 5.767], [5.868, 9.638, 9.861], [7.559, 3.198, 14.141], [0.775, 2.95, 12.598], [9.997, 5.058, 12.311], [4.638, 0.856, 11.433], [6.922, 10.099, 12.242], [4.466, 3.046, 18.24], [9.764, 9.166, 15.778], [7.269, 4.746, 18.548], [1.336, 7.18, 23.132], [3.647, 6.617, 15.42], [8.366, 6.907, 20.905], [8.336, 5.814, 24.608], [10.086, 4.515, 24.236], [4.838, 1.931, 23.135], [4.838, 5.812, 24.604], [10.136, 5.516, 20.486], [1.362, 4.368, 20.84], [1.287, 2.923, 19.406], [8.114, 8.302, 19.43], [6.584, 9.764, 24.234], [6.589, 4.518, 24.235], [6.481, 2.062, 19.016], [6.484, 0.544, 20.493], [6.584, 8.291, 22.842], [1.403, 6.91, 21.012], [1.335, 1.929, 23.136], [10.452, 6.771, 18.937], [1.335, 8.62, 24.657], [8.334, 0.562, 24.611], [4.794, 8.306, 19.41], [10.031, 0.293, 20.525], [10.084, 9.766, 24.235], [3.087, 3.041, 22.85], [10.086, 3.041, 22.848], [8.333, 8.621, 24.654], [4.839, 3.371, 24.661], [4.946, 4.948, 17.322], [9.928, 9.204, 18.788], [8.296, 7.499, 17.493], [8.499, 2.813, 16.82], [4.832, 0.562, 24.606], [10.086, 8.291, 22.845], [3.086, 8.292, 22.844], [1.048, 4.058, 15.655], [8.335, 7.179, 23.129], [3.153, 5.476, 20.503], [8.316, 1.718, 20.904], [4.835, 7.18, 23.13], [3.087, 4.515, 24.237], [1.253, 9.722, 20.725], [1.337, 5.81, 24.605], [4.85, 9.65, 20.876], [6.602, 5.413, 20.558], [8.335, 4.33, 20.749], [4.815, 1.622, 21.062], [1.454, 8.219, 19.422], [3.128, 6.893, 19.031], [8.337, 3.372, 24.661], [8.312, 9.742, 20.796], [10.083, 5.762, 22.649], [10.158, 4.13, 18.941], [8.336, 1.929, 23.136], [4.915, 4.375, 20.099], [1.335, 3.369, 24.664], [3.078, 0.513, 22.65], [4.799, 6.873, 21.008], [3.086, 5.764, 22.65], [10.082, 0.513, 22.651], [3.15, 0.377, 20.561], [4.835, 8.62, 24.658], [6.583, 0.514, 22.65], [8.411, 2.962, 19.184], [2.744, 4.3, 18.758], [1.333, 0.561, 24.609], [6.588, 5.764, 22.647], [6.589, 3.042, 22.847], [3.084, 9.767, 24.235], [1.705, 8.117, 12.035], [6.436, 5.97, 17.321], [5.68, 2.438, 16.479], [3.09, 1.783, 19.084], [2.249, 5.808, 16.928], [6.499, 9.495, 19.023], [6.417, 8.27, 14.579], [3.078, 2.816, 16.688], [10.06, 7.994, 17.028], [3.144, 9.435, 19.066], [7.332, 5.451, 15.899], [4.703, 8.091, 15.041], [9.455, 4.794, 14.91], [6.63, 3.901, 12.029], [7.244, 2.232, 15.69], [7.521, 0.556, 15.301], [8.422, 9.336, 13.757], [6.433, 6.918, 19.154], [1.395, 8.155, 17.328], [4.079, 9.562, 15.641], [0.759, 4.38, 10.112], [1.316, 1.687, 21.007], [2.567, 5.675, 12.619], [5.03, 4.944, 12.97], [3.179, 3.575, 14.213], [2.178, 0.929, 12.164]]}, "notes_on_the_results": {"known_limit": "Where our DFT code holds a lanthanide's 4f shell in the core, it uses pslibrary's PAW files with an added f projector. That projector was set by agreement with VASP, so a repeat in VASP isn't wholly independent. "}, "run_times": ["melt and quench of 2 cells with the learned potential PET-MAD, 64 runs (170 atoms): 2,576 to 5,684 s each on 4 vCPUs (AMD EPYC, Intel Xeon).", "r²SCAN relaxation in our DFT code, 128 runs (170 atoms): 158 to 1,750 s each on 16 vCPUs (AMD EPYC, Intel Xeon).", "HSE06 single point in our DFT code, 4 runs (170 atoms): 580 to 999 s each on 16 vCPUs (AMD EPYC, Intel Xeon)."]}